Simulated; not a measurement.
{"formula": "Sr2Au4Ga3Al", "space_group": "P-4m2", "property": "relaxed structure and formation energy", "method": {"name": "r²SCAN", "program": "our DFT code", "known_error": "On alloys and other crystals with few anions or none in our tests, it missed measured formation enthalpies by 0.05 eV per atom and volumes by 1.5% on average. Its competing phases and elements may have used one too. Put on one zero, their energies agreed within 0.13 meV per atom in nine of ten, but about one magnetic run in fifty ended in another state."}, "notes": ["A learned potential took the relaxation's first steps, and DFT finished it. No distortion of lower symmetry was looked for, except any that an order of spins or orbitals brings, so the crystal may be unstable against one.", "The values with spin–orbit coupling rest on a further run, with no atom moved. All the others leave it out. In our tests on six compounds, our DFT code and VASP differed by 0.01 eV per atom on average in the coupling's effect on the formation energy.", "The hull is built from a list of measured and predicted phases of these elements, in the same method. Most of those were relaxed by a learned potential and then loosely by DFT, which in a few left the potential's cell as it was.", "In our tests the cohesive energies of 22 transition metals missed by 0.4 eV per atom on average, and a compound carries its elements' errors in proportion.", "The states at the Fermi level are averaged over about 0.1 eV.", "A label such as Au1 counts that element's sites, in the structure's order.", "The formation energy is relative to fcc Sr (ferromagnetic in r²SCAN, unlike the real metal; the moments lower that metal by about 8 meV per Sr atom), fcc Au, α-Ga and fcc Al.", "Our list of phases has no other structure of this formula, so none was compared."], "structure": {"cell": {"a": 4.493, "c": 10.564}, "sites": [["Sr", "2g", 0, 0.5, 0.2473], ["Au", "1a", 0, 0, 0], ["Au", "1b", 0.5, 0.5, 0], ["Au", "2g", 0, 0.5, 0.6272], ["Ga", "1c", 0.5, 0.5, 0.5], ["Ga", "2g", 0, 0.5, 0.8733], ["Al", "1d", 0, 0, 0.5]], "relaxed_in": "r²SCAN", "before_relaxation": {"source": "a calculated one from the Alexandria database", "space_group": "P-4m2", "cell": {"a": 4.519, "c": 10.753}, "sites": [["Sr", "2g", 0, 0.5, 0.2488], ["Au", "1a", 0, 0, 0], ["Au", "1b", 0.5, 0.5, 0], ["Au", "2g", 0, 0.5, 0.6283], ["Ga", "1c", 0.5, 0.5, 0.5], ["Ga", "2g", 0, 0.5, 0.8714], ["Al", "1d", 0, 0, 0.5]]}}, "values": {"formation_energy_eV_per_atom": -0.655, "energy_above_hull_meV_per_atom": 4, "cohesive_energy_eV_per_atom": 3.59, "band_gap_eV": 0.0, "states_at_fermi_level_per_eV_per_atom": 0.41, "unenhanced_sommerfeld_coefficient_mJ_per_K2_per_mol_of_atoms": 0.96, "density_g_per_cm3": 9.34, "volume_Å3_per_atom": 21.32, "magnetic_order": "none", "formation_energy_with_spin_orbit_eV_per_atom": -0.675, "band_gap_with_spin_orbit_eV": 0.0, "states_at_fermi_level_with_spin_orbit_per_eV_per_atom": 0.41, "dimensions_of_bonding": 3, "is_polar": false, "nearest_neighbours_Å": {"Au–Ga": 2.6, "Au–Al": 2.62, "Sr–Ga": 3.42}, "neighbours": {"Sr": "6 Ga (4 at 3.42 and 2 at 3.49 Å), 8 Au (4 at 3.44 and 4 at 3.45 Å) and 2 Al at 3.49 Å", "Au1 and Au2": "4 Ga at 2.61 Å, 4 Au at 3.18 Å and 4 Sr at 3.45 Å [distorted cuboctahedron]", "Au3": "3 Ga (1 at 2.60 and 2 at 2.62 Å), 2 Al at 2.62 Å and 4 Sr at 3.44 Å", "Ga1": "4 Au at 2.62 Å, 4 Al at 3.18 Å and 4 Sr at 3.49 Å", "Ga2": "5 Au (1 at 2.60 and 4 at 2.61 Å) and 4 Sr at 3.42 Å", "Al": "4 Au at 2.62 Å, 4 Ga at 3.18 Å and 4 Sr at 3.49 Å"}, "lowest_mixture_of_other_formulas": [{"formula": "SrAu2Ga2", "space_group": "P4/nmm", "share_of_atoms": 0.5, "formation_energy_eV_per_atom": -0.64, "structure_is_from": "the Materials Project"}, {"formula": "SrAu3Al2", "space_group": "Pnma", "share_of_atoms": 0.2, "formation_energy_eV_per_atom": -0.698, "structure_is_from": "the Materials Project"}, {"formula": "SrAuGa3", "space_group": "Cmcm", "share_of_atoms": 0.167, "formation_energy_eV_per_atom": -0.593, "structure_is_by_analogy": true}, {"formula": "SrAu2Al", "space_group": "Pnma", "share_of_atoms": 0.133, "formation_energy_eV_per_atom": -0.754, "structure_is_by_analogy": true}], "energy_above_that_mixture_meV_per_atom": 4}, "notes_on_the_results": {"notes": ["No lower state came from starting with parallel spins."]}, "run_times": {"relaxation_and_ground_state": ["The learned potential PET-MAD, first guess at the structure, which DFT may not use (10 atoms): 13 s on 4 vCPUs (AMD EPYC).", "Our DFT code, r²SCAN single point, 5 runs (10 atoms): from 15 s (144 k-points, light settings) to 39 s (432 k-points) on 4 vCPUs (AMD EPYC), summing to 2.1 min.", "Our DFT code, r²SCAN relaxation (10 atoms, 196 k-points, 4 steps): 13 s on 16 vCPUs (AMD EPYC).", "Our DFT code, r²SCAN single point with band energies (10 atoms, 216 k-points, bands at 121 k-points): 23 s on 16 vCPUs (AMD EPYC).", "Our DFT code, r²SCAN single point with density of states (10 atoms, 147 k-points, 1,176-point k-mesh for the density of states): 18 s on 16 vCPUs (AMD EPYC).", "Our DFT code, r²SCAN+SOC single point with density of states (10 atoms, 147 k-points, 1,176-point k-mesh for the density of states): 85 s on 16 vCPUs (AMD EPYC).", "Together these used 46 vCPU-minutes."]}}